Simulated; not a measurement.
{"formula": "Rb2Li14Pb3O14", "space_group": "Immm", "property": "Seebeck coefficient against doping and temperature", "of": {"carriers": "holes"}, "method": {"name": "Boltzmann equation at a constant relaxation time, on r²SCAN's bands with spin–orbit coupling", "program": "The DFT code and BoltzTraP2 26.3.1", "known_error": "In our only tests with gaps over 1 eV in r²SCAN, on three oxides and TiCoSb, whose gaps reach 2.2 eV, it fell short of all 14 measured coefficients, typically by a third."}, "notes": ["BoltzTraP2 interpolated the bands from 120 k-points that symmetry leaves distinct, and misses further points near the edges by about 3 meV.", "Each mass is that of one parabolic band with as many holes and the same conductivity or Seebeck coefficient.", "The values without an axis are for grains of all orientations side by side.", "While one sign of carrier conducts, the coefficient depends on how the relaxation time changes with energy, and not on its length. The second set of values has scattering in proportion to the density of states, which in doped crystals missed measurements by more, nearly always falling short, and sometimes had the wrong sign.", "Doping only moves the Fermi level in the static crystal's bands, which is crude at 10²¹ per cm³. Phonon drag and polarons are left out, and whether the crystal can be so doped or so heated isn't calculated.", "The remaining notes are on the crystal's structure and ground state.", "The gap in r²SCAN is typically 20 to 30% too narrow, by our tests."], "caution": "Some of these results are doubtful; see the notes after them.", "values": {"net_doping_per_cm3": [1e+18, 1e+19, 1e+20, 1e+21], "seebeck_coefficient_microvolt_per_K": {"300 K": [708, 510, 314, 138], "600 K": [812, 614, 416, 226], "900 K": [863, 664, 466, 271]}, "seebeck_coefficient_with_scattering_by_density_of_states_microvolt_per_K": {"300 K": [638, 440, 246, 75], "600 K": [742, 544, 346, 157], "900 K": [803, 605, 407, 214]}, "seebeck_coefficient_by_axis_microvolt_per_K": {"a": {"300 K": [722, 524, 328, 146], "600 K": [813, 615, 417, 224], "900 K": [857, 658, 460, 264]}, "b": {"300 K": [693, 495, 299, 128], "600 K": [814, 616, 419, 233], "900 K": [874, 676, 478, 284]}, "c": {"300 K": [682, 484, 288, 116], "600 K": [808, 610, 413, 229], "900 K": [873, 675, 477, 284]}}, "conductivity_over_relaxation_time_1e18_per_ohm_m_s": {"300 K": [0.0071, 0.071, 0.69, 5.6], "600 K": [0.0043, 0.043, 0.43, 3.9], "900 K": [0.0031, 0.031, 0.31, 2.9]}, "conductivity_over_relaxation_time_by_axis_1e18_per_ohm_m_s": {"a": {"300 K": [0.013, 0.13, 1.3, 11], "600 K": [0.0085, 0.084, 0.84, 7.7], "900 K": [0.006, 0.06, 0.6, 5.7]}, "b": {"300 K": [0.0033, 0.033, 0.32, 2.3], "600 K": [0.0019, 0.019, 0.19, 1.7], "900 K": [0.0014, 0.014, 0.14, 1.3]}, "c": {"300 K": [0.005, 0.05, 0.48, 3.3], "600 K": [0.0026, 0.026, 0.26, 2.3], "900 K": [0.0019, 0.019, 0.19, 1.8]}}, "fermi_level_below_the_valence_band_top_eV": {"300 K": [-0.15, -0.09, -0.03, 0.04], "600 K": [-0.38, -0.26, -0.14, -0.01], "900 K": [-0.62, -0.44, -0.27, -0.08]}, "conductivity_mass_in_electron_masses": {"300 K": [4.0, 4.0, 4.1, 5.0], "600 K": [6.5, 6.5, 6.6, 7.2], "900 K": [9.0, 9.0, 9.1, 9.6]}, "seebeck_mass_in_electron_masses": {"300 K": [5.3, 5.3, 5.3, 5.4], "600 K": [5.9, 5.9, 5.9, 6.0], "900 K": [5.8, 5.8, 5.8, 5.8]}, "highest_power_factor_over_relaxation_time_1e10_W_per_m_K2_s": {"300 K": 11, "600 K": 20, "900 K": 22}, "doping_at_that_power_factor_per_cm3": {"300 K": 7e+20, "600 K": 1e+21, "900 K": 1e+21}, "seebeck_coefficient_at_that_power_factor_microvolt_per_K": {"300 K": 166, "600 K": 226, "900 K": 271}, "gap_of_these_bands_eV": 2.57}, "structure": {"cell": {"a": 7.27, "b": 7.958, "c": 12.837}, "sites": [["Rb", "4e", 0.2671, 0, 0], ["Li", "4g", 0, 0.3421, 0], ["Li", "8l", 0, 0.3547, 0.2688], ["Li", "16o", 0.2273, 0.344, 0.1345], ["Pb", "2c", 0.5, 0.5, 0], ["Pb", "4i", 0, 0, 0.228], ["O", "4f", 0.2048, 0.5, 0], ["O", "8l", 0, 0.187, 0.3728], ["O", "8l", 0, 0.2184, 0.1289], ["O", "8m", 0.2915, 0, 0.2497]], "relaxed_in": "r²SCAN", "starting_structure": "a calculated one from the Materials Project"}, "ground_state": {"method": "r²SCAN", "program": "dft", "energy_above_hull_meV_per_atom": 0, "magnetic_order": "none"}, "notes_on_the_results": {"notes": ["The bands have a gap of 2.57 eV, against a gap of 2.55 eV without spin–orbit coupling.", "Within 0.3 eV of their top, the valence bands have maxima at the zone-boundary point k = (0.5, 0.5, 0.5) (2 valleys), at a point near k = (0.57, 0, 0) (2 valleys, 0.03 eV lower), at the zone-boundary point k = (0.5, 0, 0.5) (2 valleys, 0.15 eV lower), at the zone-boundary point k = (0.5, 0, 0.5) (2 valleys, 0.16 eV lower) and further off at other points. Here k is in the reciprocal axes of the conventional cell. Valleys with a barrier of under 15 meV between them count as one.", "The highest power factor is sought among the dopings of 10¹⁷ to 10²¹ per cm³ that give the coefficient the carriers' own sign, and leave the Fermi level within 0.5 eV of the gap. At 600 and 900 K it is still rising at one of those limits."]}, "run_times": {"this_property": ["r²SCAN+SOC single point with band energies, 3 runs (33 atoms, 32 k-points): from 33 s (bands at 18 k-points) to 2.1 min (bands at 115 k-points) on 16 vCPUs (Intel Xeon), summing to 3.9 min.", "BoltzTraP2, band interpolation and Boltzmann transport (33 atoms, 25 bands, 120 irreducible k-points): 6 s on 4 vCPUs (Intel Xeon).", "BoltzTraP2, band interpolation and search for valleys (33 atoms, 25 bands, 120 irreducible k-points): 2 s on 4 vCPUs (Intel Xeon).", "Together these used 62 vCPU-minutes."]}}